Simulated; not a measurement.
{"formula": "NbWMoCr", "space_group": "F-43m", "property": "magnetic ground state among collinear orders", "method": {"name": "r²SCAN", "program": "dft", "known_error": "On metals of V to Ni other than oxides and halides in our tests, it told rightly whether a magnet has a net moment or is an antiferromagnet in 82 of 96, made strong magnets' net moments 14% too large on average, and gave moments to 13 of 22 that have no magnetic order. Its competing phases and elements may have used any of our builds. Put on one zero, their energies agreed within 0.13 meV per atom in nine of ten, but about one magnetic run in fifty ended in another state."}, "notes": ["The moments are spins alone, and a site's is that within a sphere whose radius is about 0.4 of its atom's shortest bond.", "The polarisation is averaged over about 0.1 eV.", "Moments that are too large can reverse the polarisation's sign, as they do in iron.", "The values leave out spin–orbit coupling.", "r²SCAN puts the magnetic metals Cr, Fe and Co too low in energy beside many of their compounds, so one that has been made can seem unstable, most of all where that element is among its competing phases.", "In our tests r²SCAN made most magnetic metals' net moments too large, a few by over half. A weak moment can be several times too large, and even a large one may not be real."], "caution": "Some of these results are doubtful; see the notes after them.", "structure": {"cell": {"a": 6.241}, "sites": [["Nb", "4a", 0, 0, 0], ["W", "4b", 0.5, 0.5, 0.5], ["Mo", "4c", 0.25, 0.25, 0.25], ["Cr", "4d", 0.75, 0.75, 0.75]], "relaxed_in": "r²SCAN", "starting_structure": "a calculated one from the Alexandria database"}, "values": {"magnetic_order": "ferromagnetic", "kind_of_order_is_decided_in_this_method": false, "net_moment_μB_per_formula_unit": 0.07, "magnetisation_T": 0.014, "site_moments_μB": {"W": -0.03, "Cr": 0.12}, "spin_polarisation_at_fermi_level_percent": 2, "list_of_orders": [{"order": "parallel spins (0.4 μB on Cr)", "energy_meV_per_magnetic_atom": -4.6}, {"order": "no moments", "energy_meV_per_magnetic_atom": 0}]}, "ground_state": {"method": "r²SCAN", "program": "dft", "energy_above_hull_meV_per_atom": 130}, "notes_on_the_results": {"notes": ["By their coarse meshes of k-points, the list's energies can be several meV off.", "The magnetic order is undecided, since the lowest states are too close to rank with confidence. The values are for one of them. DFT often gives a metal weak moments that the real one lacks, so this one's may not be real.", "This is the lowest state found from five collinear starts. The list's distances and energies, per Cr, are from rougher runs with fewer k-points, on the structure relaxed from parallel spins. With the two compared states relaxed and with the full k-points, the best other state lies 0.1 meV per Cr higher."]}}